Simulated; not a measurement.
{"formula": "Zr2Cu3Zn4", "space_group": "Fmmm", "property": "Bader charges", "method": {"name": "r²SCAN, with Bader's analysis of the density", "program": "our DFT code", "known_error": "In our tests on over 100 crystals, our DFT code's and VASP's mean charges of an element differed by 0.01 e in the median, and by about 0.3 e at most, in perchlorates, where our DFT code's match a calculation with all the electrons."}, "notes": ["A Bader charge is not an oxidation state: in a salt it's usually smaller, and in an alloy it also counts how the atoms share the space.", "Our own script averages the atoms' charges, and gives any maximum of the density on a bond between two like atoms of a non-metal or metalloid to those atoms.", "Electrons between the atoms, as in an electride, count as an atom's unless the density has a maximum there."], "structure": {"cell": {"a": 4.912, "b": 8.538, "c": 12.885}, "sites": [["Zr", "8i", 0, 0, 0.3786], ["Cu", "4a", 0, 0, 0], ["Cu", "8e", 0.25, 0.25, 0], ["Zn", "16m", 0, 0.1617, 0.1687]], "relaxed_in": "r²SCAN", "starting_structure": "a calculated one from the Alexandria database"}, "values": {"mean_charges_e": {"Zr": 1.41, "Cu": -0.53, "Zn": -0.31}, "mean_basin_volumes_Å3": {"Zr": 15.2, "Cu": 13.6, "Zn": 15.9}}, "ground_state": {"method": "r²SCAN", "program": "our DFT code", "energy_above_hull_meV_per_atom": 99, "magnetic_order": "none"}, "run_times": {"this_property": ["Our DFT code, r²SCAN single point with Bader charges (9 atoms, 675 k-points): 67 s on 4 vCPUs (Intel Xeon)."]}}